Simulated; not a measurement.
{"material": "amorphous Hf₆₂Al₃₈ oxide", "family": "amorphous high-κ oxides", "design": {"base": "Hf", "second": "Al", "second_percent": 38, "third": null, "third_percent": 0, "fourth": null, "fourth_percent": 0, "nitrogen": 0}, "nominal_atomic_percent": {"Al": 13.52, "Hf": 22.06, "O": 64.41}, "method": "One cell of this glass, which learned potentials quenched from the melt and DFT then relaxed. One cell's values scatter about the glass's. Springs kept the hot anions from pairing. So fast a quench leaves more disorder than a real glass has, and the composition may really crystallise or unmix. VASP then calculated the cells in r²SCAN+rVV10 at one k-point, without spin. A cell counts as relaxed if no force is over 0.15 eV/Å. A learned potential proposes how the ions follow a strain or a field, and directions in which it slides are pinned. That can leave one cell's modulus a fifth too high. The moduli are Voigt's averages, an upper bound. Neighbours are counted within 1.32 times the cation's usual distance to its three nearest anions, and their means are over the cations. The mean bond length averages each kind of bond's median. The formation energy is from the elements' crystals and molecules, whose runs had their own cutoff and k-meshes, with no correction. The electrons' responses are plain r²SCAN's. The spectrum is of independent electrons on a finer mesh, with the empty bands raised by HSE06's shift. Tauc's line is fitted where α is 30,000 to 200,000 per cm, and no gap is given where it ends well below the cells' lowest transitions. The index is at 633 nm, from ε∞ in a finite field, with that spectrum's dispersion.", "check_against_measurements": {"summary": "Against measurements on dense films and bulk glasses of oxides and oxynitrides, this method's mean error, and its root-mean-square error in a change, were: density 1% low and 5% (45 cases); Young's modulus 18% low and 21% (29 cases); index 1% high and 3% (34 cases); dielectric constant κ 3% low and 37% (76 cases); Tauc gap 13% low and 23% (31 cases, and 1 with no value). Over amorphous materials of all sorts, they were 1% high and 2% for 50 bond lengths, and 1% high and 13% for 53 coordination numbers. No formation energy or thermal conductivity was compared.", "properties": {"density": {"bar": "met", "least_change_taken_as_resolved": "12%"}, "Young's modulus": {"bar": "missed, with an error in a change of 21% (23% among films), against a bar of 11% and 64% for predicting no change", "least_change_taken_as_resolved": "26%"}, "refractive index": {"bar": "missed, with an error in a change of 4.1% among films, against a bar of 3.5% and 19% for predicting no change", "least_change_taken_as_resolved": "7%"}, "dielectric constant κ": {"bar": "missed, with an error in a change of 37% (45% among films), against a bar of 15% and 90% for predicting no change", "least_change_taken_as_resolved": "57%"}, "Tauc gap": {"bar": "missed, with an error in a change of 23%, against a bar of 9% and 39% for predicting no change", "least_change_taken_as_resolved": "26%"}, "mean bond length": {"bar": "missed, with an error in a change of 2.7% among films, against a bar of 2% and 22% for predicting no change", "least_change_taken_as_resolved": "4%"}, "mean coordination number": {"bar": "missed, with an error in a change of 13% (15% among films), against a bar of 10% and 69% for predicting no change", "least_change_taken_as_resolved": "17%"}}}, "atoms_in_the_cell": {"Al": 14, "Hf": 23, "O": 67}, "density_g_per_cm3": 7.73, "youngs_modulus_gpa": 157.875, "mean_coordination": 5.649, "mean_bond_length_angstrom": 2.017, "formation_energy_ev_per_atom": -3.574, "bulk_modulus_gpa": 156.527, "shear_modulus_gpa": 59.267, "failures": [], "structure_from_the_learned_potential": {"cubic_cell_side_angstrom": 10.617, "positions_angstrom": {"Al": [[1.342, 3.405, 3.867], [4.04, 5.29, 1.209], [10.02, 2.94, 6.042], [0.555, 5.17, 1.521], [10.194, 8.35, 2.784], [4.863, 7.04, 9.244], [6.865, 2.383, 5.468], [9.895, 5.027, 7.651], [7.121, 4.127, 2.764], [9.58, 5.725, 4.45], [7.054, 5.133, 5.676], [2.282, 7.647, 1.405], [3.942, 4.423, 5.307], [1.764, 6.405, 4.18]], "Hf": [[0.268, 8.041, 6.755], [9.95, 2.131, 1.576], [6.273, 10.432, 7.629], [2.229, 10.585, 7.956], [6.757, 0.591, 2.747], [1.995, 3.222, 7.616], [4.477, 10.036, 0.346], [9.871, 1.191, 8.539], [3.931, 0.892, 5.238], [2.265, 2.468, 0.073], [9.811, 0.408, 4.737], [5.206, 4.034, 8.558], [3.97, 8.173, 6.608], [8.373, 4.664, 10.465], [9.881, 8.79, 9.964], [4.981, 6.952, 3.786], [7.111, 7.9, 1.057], [7.694, 8.417, 4.91], [4.506, 2.582, 2.577], [1.919, 6.163, 9.441], [2.034, 0.23, 2.599], [7.352, 1.462, 10.326], [7.504, 7.349, 8.042]], "O": [[3.77, 2.736, 9.075], [4.196, 10.159, 6.885], [5.166, 8.03, 0.063], [8.353, 0.953, 1.588], [6.543, 3.719, 6.616], [5.979, 5.948, 8.325], [9.242, 2.554, 10.167], [3.593, 4.394, 7.027], [4.821, 0.628, 3.379], [3.489, 1.106, 1.122], [3.871, 6.852, 2.13], [0.319, 9.904, 8.414], [7.849, 5.027, 4.075], [8.481, 3.724, 1.724], [9.775, 9.15, 5.557], [5.531, 8.354, 5.206], [1.348, 1.623, 8.941], [2.12, 5.851, 0.929], [6.714, 3.369, 9.71], [3.205, 7.245, 4.896], [0.438, 6.641, 5.302], [2.048, 8.861, 6.81], [9.222, 8.393, 1.311], [2.663, 4.829, 4.092], [5.404, 4.649, 2.434], [1.209, 7.9, 10.448], [1.738, 4.18, 9.433], [9.098, 10.614, 10.001], [5.57, 8.349, 8.056], [1.126, 7.407, 2.755], [9.139, 7.363, 3.797], [3.509, 3.631, 1.18], [7.816, 8.264, 9.82], [2.932, 9.28, 1.63], [7.81, 1.166, 8.168], [9.371, 4.694, 5.964], [5.978, 0.967, 5.972], [3.234, 9.966, 9.451], [2.505, 10.371, 4.483], [10.571, 2.07, 3.58], [4.439, 2.859, 4.767], [5.855, 0.247, 9.591], [6.262, 9.772, 1.472], [7.583, 9.164, 6.868], [6.678, 2.584, 3.647], [0.235, 4.964, 3.323], [8.602, 2.089, 5.366], [9.544, 7.801, 8.19], [0.903, 1.008, 0.975], [2.533, 2.163, 3.293], [0.885, 3.472, 1.319], [10.082, 5.631, 0.261], [3.332, 7.096, 8.29], [7.968, 10.292, 4.112], [0.128, 10.005, 3.124], [2.756, 1.579, 6.757], [7.724, 6.705, 6.091], [7.157, 5.939, 0.739], [0.707, 6.051, 7.836], [5.998, 1.888, 1.268], [10.527, 1.108, 6.499], [8.503, 5.462, 8.576], [5.348, 5.511, 5.13], [6.7, 7.683, 3.108], [1.096, 3.421, 5.646], [4.242, 5.492, 10.044], [10.318, 3.295, 7.806]]}}, "structure_relaxed_by_dft": {"cubic_cell_side_angstrom": 10.607, "positions_angstrom": {"Al": [[1.344, 3.402, 3.862], [4.043, 5.285, 1.21], [10.006, 2.932, 6.025], [0.55, 5.152, 1.501], [10.189, 8.341, 2.778], [4.851, 7.035, 9.234], [6.856, 2.379, 5.465], [9.872, 5.019, 7.636], [7.121, 4.129, 2.75], [9.571, 5.72, 4.435], [7.071, 5.13, 5.671], [2.282, 7.638, 1.407], [3.957, 4.421, 5.303], [1.763, 6.395, 4.178]], "Hf": [[0.267, 8.024, 6.749], [9.948, 2.111, 1.571], [6.257, 10.421, 7.627], [2.225, 10.581, 7.947], [6.751, 0.592, 2.76], [1.986, 3.224, 7.595], [4.479, 10.026, 0.358], [9.856, 1.196, 8.534], [3.93, 0.893, 5.235], [2.273, 2.454, 0.062], [9.806, 0.398, 4.738], [5.19, 4.041, 8.558], [3.957, 8.162, 6.61], [8.36, 4.643, 10.438], [9.861, 8.792, 9.952], [4.969, 6.955, 3.788], [7.104, 7.895, 1.055], [7.678, 8.411, 4.905], [4.503, 2.588, 2.568], [1.893, 6.149, 9.442], [2.045, 0.224, 2.602], [7.339, 1.452, 10.321], [7.493, 7.349, 8.037]], "O": [[3.775, 2.717, 9.07], [4.186, 10.152, 6.883], [5.156, 8.017, 0.066], [8.339, 0.96, 1.597], [6.545, 3.718, 6.606], [5.975, 5.949, 8.321], [9.235, 2.555, 10.156], [3.597, 4.387, 7.02], [4.806, 0.621, 3.368], [3.493, 1.108, 1.132], [3.867, 6.848, 2.127], [0.309, 9.905, 8.418], [7.849, 5.032, 4.057], [8.481, 3.716, 1.713], [9.768, 9.139, 5.556], [5.52, 8.355, 5.207], [1.345, 1.629, 8.926], [2.114, 5.841, 0.931], [6.709, 3.368, 9.7], [3.197, 7.231, 4.902], [0.433, 6.624, 5.299], [2.041, 8.845, 6.823], [9.209, 8.383, 1.309], [2.669, 4.822, 4.094], [5.402, 4.645, 2.426], [1.203, 7.901, 10.444], [1.751, 4.169, 9.42], [9.075, 0.009, 10.007], [5.554, 8.341, 8.051], [1.133, 7.411, 2.765], [9.134, 7.36, 3.791], [3.491, 3.635, 1.189], [7.8, 8.276, 9.808], [2.937, 9.267, 1.633], [7.798, 1.162, 8.158], [9.35, 4.686, 5.95], [5.97, 0.963, 5.962], [3.234, 9.975, 9.449], [2.494, 10.349, 4.492], [10.563, 2.074, 3.583], [4.449, 2.855, 4.765], [5.846, 0.242, 9.586], [6.273, 9.773, 1.463], [7.572, 9.159, 6.865], [6.676, 2.585, 3.638], [0.242, 4.958, 3.307], [8.588, 2.075, 5.365], [9.535, 7.792, 8.183], [0.913, 0.993, 0.966], [2.53, 2.159, 3.295], [0.878, 3.459, 1.299], [10.092, 5.612, 0.215], [3.317, 7.081, 8.292], [7.959, 10.286, 4.115], [0.125, 10.002, 3.108], [2.75, 1.58, 6.746], [7.732, 6.706, 6.086], [7.162, 5.927, 0.745], [0.698, 6.035, 7.823], [5.99, 1.886, 1.266], [10.526, 1.111, 6.494], [8.482, 5.456, 8.559], [5.359, 5.512, 5.128], [6.692, 7.688, 3.107], [1.093, 3.424, 5.642], [4.25, 5.477, 10.035], [10.297, 3.29, 7.796]]}}, "run_times": ["melt and quench on the learned potential PET-MAD-S 1.6 (with VASP's single points, to correct its pressure), 4 runs (101 to 104 atoms): 3,769 to 8,519 s each on 4 vCPUs (AMD EPYC, Intel Xeon).", "r²SCAN+rVV10 relaxation in VASP, 6 runs (101 to 104 atoms): 342 to 562 s each on 16 vCPUs (AMD EPYC, Intel Xeon).", "r²SCAN response to a field in VASP, 4 runs (101 to 104 atoms): 656 to 1,629 s each on 16 vCPUs (AMD EPYC, Intel Xeon).", "r²SCAN+rVV10 force constants in VASP, 4 runs (101 to 104 atoms): 468 to 982 s each on 16 vCPUs (AMD EPYC, Intel Xeon).", "r²SCAN+rVV10 elastic constants in VASP, 6 runs (101 to 104 atoms): 790 to 1,553 s each on 16 vCPUs (AMD EPYC, Intel Xeon).", "HSE06 levels in VASP, 4 runs (101 to 104 atoms): 134 to 232 s each on 16 vCPUs (AMD EPYC, Intel Xeon).", "r²SCAN optical spectrum in VASP, 4 runs (101 to 104 atoms): 490 to 878 s each on 16 vCPUs (AMD EPYC, Intel Xeon).", "melt and quench on the learned potential PET-MAD-S 1.6, 2 runs (104 atoms): 3,423 to 3,674 s each on 4 vCPUs (Intel Xeon)."]}